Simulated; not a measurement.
{"formula": "CrGeS3", "space_group": "R-3", "property": "band gap and magnetic moments under pressure", "method": {"name": "r²SCAN+rVV10, from cells of slightly less and more volume with the shape and atoms relaxed, at 0 K", "program": "dft", "known_error": "In our tests of r²SCAN on nine mostly stiff crystals without moments, the gap's dE/d ln V was on average 1.0 eV from the measured one and its dE/dP 7 meV per GPa, though a soft crystal's error per GPa can be many times that, and those tests say nothing of a magnet's slopes."}, "notes": ["Its molecules, chains or layers are only weakly bound to one another, so the modulus, and any slope per GPa, is rough.", "The remaining notes are on the crystal's structure and ground state.", "Without a U, the gap in r²SCAN+rVV10 of a compound with moments on an open d shell can be several times too narrow.", "r²SCAN+rVV10 can choose the wrong magnetic order, or give one to a crystal that really has none."], "caution": "Some of these results are doubtful; see the notes after them.", "values": {"gap_slope_with_pressure_meV_per_GPa": 3.7, "gap_slope_with_log_volume_eV": -0.12, "least_direct_gap_slope_with_log_volume_eV": -0.28, "log_moment_slope_with_log_volume": 0.16, "hydrostatic_bulk_modulus_GPa": 33.2}, "structure": {"cell": {"a": 5.987, "c": 18.722}, "sites": [["Cr", "6c", 0, 0, 0.1661], ["Ge", "6c", 0, 0, 0.4384], ["S", "18f", 0.0021, 0.3677, 0.4175]], "relaxed_in": "r²SCAN+rVV10", "starting_structure": "a calculated one from the Alexandria database"}, "ground_state": {"method": "r²SCAN+rVV10", "program": "dft", "energy_above_hull_meV_per_atom": 30, "band_gap_eV": 1.77, "magnetic_order": "antiferromagnetic"}, "notes_on_the_results": {"notes": ["With 2% less and more volume (steps of 0.02 in ln V), and the shape and atoms relaxed, in the same magnetic order, the pressure changes by +0.74 and −0.59 GPa, which is a bulk modulus of 33.2 GPa. Each 1% of volume changes a by 0.11% and c by 0.77%.", "The r²SCAN+rVV10 gap changes by 0 meV when squeezed and by −4 meV when stretched, so dE/d ln V is −0.12 eV and dE/dP is 3.7 meV per GPa. The two sides differ, so that slope is rough.", "The least direct gap changes by +6 meV when squeezed and by −6 meV when stretched, so its dE/d ln V is −0.28 eV and its dE/dP is 8.5 meV per GPa.", "The integral of the spin density's size, which is 0.68 μB per atom, changes by −0.35% when squeezed and by +0.30% when stretched, so d ln m/d ln V is 0.16.", "A slope of under 1 eV in the volume is within the method's error, so even its sign is unsure."]}, "run_times": {"this_property": ["r²SCAN+rVV10 relaxation in a fixed cell, 5 runs (10 atoms, 200 k-points, spin-polarised): from 12 s (1 step) to 23 s (5 steps) on 16 vCPUs (AMD EPYC), summing to 86 s.", "r²SCAN+rVV10 single point with band energies, 3 runs (10 atoms, 200 k-points, bands at 37 k-points, spin-polarised): 11 to 13 s each on 16 vCPUs (AMD EPYC), summing to 36 s.", "Together these used 33 vCPU-minutes."]}}